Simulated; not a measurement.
{"formula": "KOsONCl5", "space_group": "P2_1/m", "property": "Bader charges", "method": {"name": "r²SCAN+rVV10, with Bader's analysis of the density", "program": "our DFT code", "known_error": "In our tests on over 100 crystals, our DFT code's and VASP's mean charges of an element differed by 0.01 e in the median, and by about 0.3 e at most, in perchlorates, where our DFT code's match a calculation with all the electrons."}, "notes": ["Sites are numbered by element in the order of the structure's list, and are given only where an element's atoms differ by 0.05 e or more.", "A Bader charge is not an oxidation state: in a salt it's usually smaller, and in an alloy it also counts how the atoms share the space.", "Our own script averages the atoms' charges, and gives any maximum of the density on a bond between two like atoms of a non-metal or metalloid to those atoms.", "The values leave out spin–orbit coupling.", "The remaining notes are on the crystal's structure and ground state.", "Without a U, the gap in r²SCAN+rVV10 of a compound with moments on an open d shell can be several times too narrow.", "The magnetic orders were compared without spin–orbit coupling, which is strong on Os, and can change which is lowest.", "r²SCAN+rVV10 can choose the wrong magnetic order, or give one to a crystal that really has none."], "values": {"mean_charges_e": {"K": 0.88, "Os": 1.74, "O": -0.32, "N": 0.19, "Cl": -0.5}, "charges_of_unlike_sites_e": {"Cl1": -0.59, "Cl2": -0.45, "Cl3": -0.5}, "mean_basin_volumes_Å3": {"K": 21.1, "Os": 12.9, "O": 16.6, "N": 10.9, "Cl": 29.3}}, "structure": {"cell": {"a": 5.763, "b": 6.783, "c": 11.186, "beta": 100.55}, "sites": [["K", "2e", 0.2314, 0.25, 0.4112], ["Os", "2e", 0.0556, 0.25, 0.7705], ["O", "2e", 0.4386, 0.25, 0.9774], ["N", "2e", 0.2842, 0.25, 0.8972], ["Cl", "2e", 0.7555, 0.25, 0.5935], ["Cl", "4f", 0.1594, 0.5049, 0.1544], ["Cl", "4f", 0.2397, 0.007, 0.6705]], "relaxed_in": "r²SCAN+rVV10", "starting_structure": "a calculated one from the Open Quantum Materials Database"}, "ground_state": {"method": "r²SCAN+rVV10", "program": "our DFT code", "energy_above_hull_meV_per_atom": 17, "magnetic_order": "antiferromagnetic"}, "notes_on_the_results": {"notes": ["The basins leave out 3% of the cell, where the density is under 0.001 electrons per bohr³.", "The remaining notes are on the crystal's structure and ground state.", "Started from a learned potential's guess instead, DFT relaxes the crystal into another form, with space group P2_1/m and 24.91 Å³ per atom, which is 4 meV per atom lower."]}, "run_times": {"this_property": ["Our DFT code, r²SCAN+rVV10 single point with Bader charges (36 atoms, 56 k-points, spin-polarised): 4.4 min on 16 vCPUs (Intel Xeon)."]}}